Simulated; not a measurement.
{"title": "SbH₃(g) → SbH₂* + H*, at an adatom and the nearest rest atom (bare Ge and bare Ge) on Ge(111)-2×2 with adatoms", "sort": "dissociative adsorption", "process": "epitaxy on Ge from the vapour, or its doping, pretreatment or contamination", "equation": "SbH₃(g) → SbH₂* + H*", "surface": "Ge(111)-2×2 with adatoms: one adatom over a second-layer atom (the T4 site) and one rest atom in each 2×2 unit, as a model of the clean face's larger reconstruction. It is clean. The site is an adatom and the nearest rest atom (Ge and Ge), which are bare. In the equation, * marks a group on the surface.", "molecules": ["stibine"], "series": [{"series": "dissociative adsorption, as the reaction changes (crystal: Ge; face: (111)-2×2 with adatoms; cover of the other sites: none; at an adatom and the nearest rest atom (bare Ge and bare Ge))", "what_changes": "the reaction", "here": "SbH₃(g) → SbH₂* + H*"}, {"series": "dissociative adsorption, as the crystal changes (reaction: SbH₃(g) → SbH₂* + H*; face: (111)-2×2 with adatoms; cover of the other sites: none; site: an adatom and the nearest rest atom)", "what_changes": "the crystal", "here": "Ge, at an adatom and the nearest rest atom (bare Ge and bare Ge)"}, {"series": "dissociative adsorption, as the face changes (reaction: SbH₃(g) → SbH₂* + H*; crystal: Ge; cover of the other sites: none)", "what_changes": "the face", "here": "(111)-2×2 with adatoms, at an adatom and the nearest rest atom (bare Ge and bare Ge)"}], "method": {"slab": "The slab has 8 atomic layers, and was built at the bulk's r²SCAN+rVV10 lattice constants. Its lowest two layers are held, as is the underside's ending of H. The top's reconstruction and cover were chosen, and weren't tested against others. For this record DFT relaxed all but the 36 held atoms of the slab's 111 (Ge₉₉H₁₂), in a periodic cell of 13.86 by 13.86 Å at 60° (1.66 nm²) that is 30 Å high.", "dft": "Plane-wave PAW DFT in our DFT code, with a cutoff of 510 eV (around which the plane waves fade out), a 2×2 mesh of k-points shifted from Γ by 0.5 and 0.5 of a step, Gaussian smearing of 0.02 eV and a dipole correction. Each gas is one molecule in a box, at the same cutoff. Structures were converged on r²SCAN+rVV10's own forces, to 0.03 eV/Å unless a doubt says otherwise, by our optimiser, in which a learned potential only chooses the next point. Each energy is then a single point with a search for lower electronic states, magnetic ones included. The values in HSE06-D3(BJ), rev-vdW-DF2 and RPBE are such single points on r²SCAN+rVV10's structures, and not those methods' own minima or saddles. RPBE has no dispersion term, so can put a state that dispersion binds, as it does a large adsorbed molecule, far too high.", "search": "Paths were searched with the potential PET-MAD (PET-MAD-S 1.6, learned from r²SCAN without spin), with D3(BJ) added. From 4 choices of reacting atoms it relaxed 108 poses with the bonds half made, tried to climb from 16 of them to saddles, and drove the bonds from 10 other starts, and found 24 paths, repeats included. The choices were of these sorts: SbH₂ goes to the Ge adatom and H to the Ge rest atom; SbH₂ goes to the Ge rest atom and H to the Ge adatom. 2 of the lowest paths were then tried in DFT. The record gives one that runs downhill from the gas if there is one, and otherwise the lowest, preferring those without side reactions. Each saddle has a negative curvature in DFT, and was followed down on both sides. A lower path, or another reaction altogether, may exist. Any barrier between the gas and the path's start wasn't searched for in DFT.", "zero_point_terms": "They are harmonic, from the vibrations of 15 atoms at and around the reacting bonds, with all the others held. Each is for r²SCAN+rVV10's own states, and needn't suit a method whose value is between others.", "warnings": "The optimiser's points go through the program's interface for dynamics, which can warn of a trajectory's energy whenever the search jumps to an unrelated structure. A real change of electronic state at a given structure shows against its single point, and is then listed as a doubt."}, "known_errors": ["This sort of step missed our check against measurements. Against 3 measured activation energies of hydrides' and HCl's sticking on Si(001) and Ge(001), with zero-point terms added and the lowest of our mechanisms for each, r²SCAN+rVV10 was off by 0.33 eV on average (98% of their mean size), and too low in each. On the same structures the error was 0.26 eV (77%) in HSE06-D3(BJ), 0.21 eV (62%) in rev-vdW-DF2, 0.19 eV (57%) in RPBE. An apparent activation energy of sticking is only a rough measure of the saddle's energy from the gas.", "In 94 random steps of this kind, a second search with two to four times the tries found a path more than 0.1 eV lower, or one with no barrier, in 6, where barriers averaged 1.0 eV. Six slower ones hadn't ended, and neither search can find a mechanism that wasn't among its routes.", "On our structures, mostly of non-metals, VASP's single points repeated 133 of r²SCAN+rVV10's barriers to 0.008 eV on average (1% of their mean size), and 159 reaction energies to 0.012 eV (1%). A finer k-mesh moved such values by under 0.01 eV on average (under 1%), and by 0.17 eV at most.", "Energies are electronic ones, extrapolated to no smearing, with no zero-point, thermal or entropy terms and no spin–orbit coupling. They hold for this slab and coverage, and the slab's size wasn't varied for this case."], "doubts": ["Some of these results are doubtful; see the notes after them."], "reacting_bonds": {"site_and_mechanism": "SbH₂ goes to the Ge adatom and H to the Ge rest atom", "bonds_to_form": ["Sb112–Ge110", "H113–Ge3"], "bonds_to_break": ["Sb112–H113"], "bonds_free_to_break_or_stay": ["Ge110–Ge4"]}, "outcome": "One saddle was found on the path.", "values": [{"quantity": "barrier", "definition": "The energy of the saddle less that of intermediate 1.", "eV": {"r²SCAN+rVV10": 0.28, "HSE06-D3(BJ)": 0.34, "rev-vdW-DF2": 0.35, "RPBE": 0.29}, "agreement": "The slab's 3 methods with dispersion span 0.07 eV, or 25% of r²SCAN+rVV10's value.", "zero_point_term_to_add_eV": {"r²SCAN+rVV10": -0.05}}, {"quantity": "saddle's energy from the gas", "definition": "The energy of the saddle less that of the reactants apart. It's negative where the saddle lies below the gas's level.", "eV": {"r²SCAN+rVV10": -0.05, "HSE06-D3(BJ)": -0.16, "rev-vdW-DF2": 0.04, "RPBE": 0.43}, "agreement": "The slab's 3 methods with dispersion disagree on the sign, and span 0.20 eV. RPBE, without dispersion, has the opposite sign to r²SCAN+rVV10.", "zero_point_term_to_add_eV": {"r²SCAN+rVV10": -0.04}}, {"quantity": "reverse barrier", "definition": "The energy of the saddle less that of the path's end.", "eV": {"r²SCAN+rVV10": 1.28, "HSE06-D3(BJ)": 1.33, "rev-vdW-DF2": 1.02, "RPBE": 1.22}, "agreement": "The slab's 3 methods with dispersion span 0.31 eV, or 24% of r²SCAN+rVV10's value.", "zero_point_term_to_add_eV": {"r²SCAN+rVV10": -0.1}}, {"quantity": "largest rise", "definition": "Each method's own largest rise from one state to a later one, between the reactants and the products, among the states that it calculated. In r²SCAN+rVV10 it's from intermediate 1 to the saddle.", "eV": {"r²SCAN+rVV10": 0.28, "HSE06-D3(BJ)": 0.34, "rev-vdW-DF2": 0.35, "RPBE": 0.43}, "agreement": "The slab's 3 methods with dispersion span 0.07 eV, or 25% of r²SCAN+rVV10's value.", "zero_point_term_to_add_eV": {"r²SCAN+rVV10": -0.05}}, {"quantity": "adsorption energy", "definition": "The energy of intermediate 1 less that of the reactants apart. It's negative where the gas binds, before it reacts. Only places near the reacting sites were searched.", "eV": {"r²SCAN+rVV10": -0.33, "HSE06-D3(BJ)": -0.5, "rev-vdW-DF2": -0.3, "RPBE": 0.14}, "agreement": "The slab's 3 methods with dispersion agree on the sign, and span 0.20 eV, or 61% of r²SCAN+rVV10's value. RPBE, without dispersion, has the opposite sign to r²SCAN+rVV10.", "zero_point_term_to_add_eV": {"r²SCAN+rVV10": 0.01}}, {"quantity": "reaction energy", "definition": "The energy of the path's end less that of the reactants apart. It's negative where the step releases energy. The product is the minimum in which this path ends, and may not be the lowest.", "eV": {"r²SCAN+rVV10": -1.33, "HSE06-D3(BJ)": -1.48, "rev-vdW-DF2": -0.98, "RPBE": -0.79}, "agreement": "The slab's 3 methods with dispersion agree on the sign, and span 0.50 eV, or 38% of r²SCAN+rVV10's value. RPBE, without dispersion, has the same sign as r²SCAN+rVV10.", "zero_point_term_to_add_eV": {"r²SCAN+rVV10": 0.06}}], "rate_constants": {"about": "log₁₀ of rates in s⁻¹ over one saddle at one site, by harmonic transition-state theory. Each takes its method's energies, and r²SCAN+rVV10's quantum vibrations of the atoms that the zero-point terms cover, with those under 50 cm⁻¹ raised to that. The spread is that of the methods with dispersion. It isn't the whole error, since tunnelling, other paths, anharmonic motion and the other atoms' entropy are left out. None is given where a barrier is too low for the theory, or from a molecule that the method binds by under 3kT. They haven't been checked against measurements, and aren't rates of growth or etching.", "tables": [{"of": "From the gas over the saddle. It's for a free site and an ideal gas at 1 Torr, and holds while adsorbed molecules mostly desorb again. None is given where they would mostly fill the site.", "rates": [{"celsius": 300, "log10_per_second": {"r²SCAN+rVV10": 2.3, "HSE06-D3(BJ)": 3.3, "rev-vdW-DF2": 1.5, "RPBE": -1.9}, "spread_in_decades": 1.8}, {"celsius": 400, "log10_per_second": {"r²SCAN+rVV10": 2.3, "HSE06-D3(BJ)": 3.1, "rev-vdW-DF2": 1.6, "RPBE": -1.3}, "spread_in_decades": 1.5}, {"celsius": 500, "log10_per_second": {"r²SCAN+rVV10": 2.3, "HSE06-D3(BJ)": 3.0, "rev-vdW-DF2": 1.7, "RPBE": -0.8}, "spread_in_decades": 1.3}]}, {"of": "From intermediate 1 over the saddle. The molecule can desorb instead, so this doesn't rank gases by how readily they react.", "rates": [{"celsius": 300, "log10_per_second": {"r²SCAN+rVV10": 9.0, "HSE06-D3(BJ)": 8.5, "rev-vdW-DF2": 8.5, "RPBE": null}, "spread_in_decades": 0.5}, {"celsius": 400, "log10_per_second": {"r²SCAN+rVV10": 9.3, "HSE06-D3(BJ)": 8.9, "rev-vdW-DF2": 8.9, "RPBE": null}, "spread_in_decades": 0.4}, {"celsius": 500, "log10_per_second": {"r²SCAN+rVV10": 9.6, "HSE06-D3(BJ)": 9.2, "rev-vdW-DF2": 9.1, "RPBE": null}, "spread_in_decades": 0.5}]}, {"of": "Backwards from the path's end over the saddle.", "rates": [{"celsius": 300, "log10_per_second": {"r²SCAN+rVV10": 2.6, "HSE06-D3(BJ)": 2.1, "rev-vdW-DF2": 4.8, "RPBE": 3.1}, "spread_in_decades": 2.7}, {"celsius": 400, "log10_per_second": {"r²SCAN+rVV10": 4.2, "HSE06-D3(BJ)": 3.8, "rev-vdW-DF2": 6.1, "RPBE": 4.6}, "spread_in_decades": 2.3}, {"celsius": 500, "log10_per_second": {"r²SCAN+rVV10": 5.4, "HSE06-D3(BJ)": 5.0, "rev-vdW-DF2": 7.0, "RPBE": 5.7}, "spread_in_decades": 2.0}]}]}, "notes": ["Where two minima follow each other on the path, the saddle between them wasn't located. They can differ in conformation or in bonding."], "states": {"about": "All of these are r²SCAN+rVV10's, unless a key names another method. An atom's number is its place in the cell, and a bonded neighbour is any atom within about 1.3 times the sum of the covalent radii, which at a saddle can be a mere contact. Energies count from the surface before the step, with any arriving gas far away. An imaginary wavenumber is from DFT's curvature along a direction that the optimiser's model gave, so its size is a lower limit. Stiff vibrations are the harmonic ones above 1300 cm⁻¹, of the atoms around the reacting bonds alone. Bader's charges are left out where their basins were doubtful, and on a slab with covalent bonds between like atoms, where their signs can mislead. Löwdin's are on another scale, and are too positive by the electrons that their orbitals miss, as their mean shows. A slab's gap and edges are those of the whole thin slab at its k-points, surface states and underside included, so they aren't the material's own. Those points omit Γ, so they can overstate even the slab's gap, and serve only to compare states. Where a molecule has no bound empty level, its LUMO is a state of its box. The dipole is the whole cell's, and is positive where its positive end is on top.", "in_order": [{"state": "the surface before the step", "is": "a minimum", "lengths_Å": {"Ge110–Ge4": 2.63}, "bonded_neighbours_Å": {"Ge3": "Ge14 2.48, Ge17 2.48, Ge15 2.48", "Ge4": "Ge16 2.49, Ge13 2.50, Ge18 2.50, Ge110 2.63", "Ge110": "Ge16 2.59, Ge2 2.62, Ge4 2.63, Ge6 2.63"}, "loewdin_charges_e": {"Ge3": -0.09, "Ge4": 0.03, "Ge110": 0.11, "mean of all atoms": 0.03}, "gap_eV": {"r²SCAN+rVV10": 0.6, "HSE06-D3(BJ)": 0.87}, "band_edges_from_the_vacuum_eV": {"r²SCAN+rVV10": {"highest_filled": -4.81, "lowest_empty": -4.21}, "HSE06-D3(BJ)": {"highest_filled": -4.88, "lowest_empty": -4.01}}, "dipole_e_Å": -0.26}, {"state": "the arriving gas", "is": "a molecule of SbH₃", "lengths_Å": {"Sb112–H113": 1.71}, "stiff_vibrations_per_cm": [1952, 1958, 1958], "bonded_neighbours_Å": {"Sb112": "H115 1.71, H114 1.71, H113 1.71", "H113": "Sb112 1.71"}, "loewdin_charges_e": {"Sb112": 0.31, "H113": -0.06, "mean of all atoms": 0.04}, "homo_lumo_gap_eV": {"r²SCAN+rVV10": 6.06, "HSE06-D3(BJ)": 6.45}}, {"state": "the path's start", "is": "a minimum", "energy_eV": -0.23, "lengths_Å": {"Sb112–Ge110": 3.44, "H113–Ge3": 3.79, "Sb112–H113": 1.7, "Ge110–Ge4": 2.67}}, {"state": "intermediate 1", "is": "a minimum", "energy_eV": -0.33, "lengths_Å": {"Sb112–Ge110": 4.46, "H113–Ge3": 3.58, "Sb112–H113": 1.71, "Ge110–Ge4": 2.63}, "stiff_vibrations_per_cm": [1904, 1924, 1931], "bonded_neighbours_Å": {"Ge3": "Ge14 2.48, Ge17 2.48, Ge15 2.48", "Ge4": "Ge16 2.50, Ge13 2.50, Ge18 2.50, Ge110 2.63", "Ge110": "Ge16 2.59, Ge4 2.63, Ge2 2.63, Ge6 2.64", "Sb112": "H113 1.71, H115 1.71, H114 1.72", "H113": "Sb112 1.71"}, "loewdin_charges_e": {"Ge3": -0.1, "Ge4": 0.03, "Ge110": 0.1, "Sb112": 0.33, "H113": -0.07, "mean of all atoms": 0.03}, "gap_eV": {"r²SCAN+rVV10": 0.59, "HSE06-D3(BJ)": 0.86}, "dipole_e_Å": -0.21}, {"state": "the saddle", "is": "a saddle", "energy_eV": -0.05, "lengths_Å": {"Sb112–Ge110": 2.93, "H113–Ge3": 1.95, "Sb112–H113": 1.89, "Ge110–Ge4": 2.73}, "angles_deg": {"H113–Sb112–Ge110": 100, "Ge4–Ge110–Sb112": 172, "Sb112–H113–Ge3": 156}, "imaginary_wavenumber_per_cm": 187, "stiff_vibrations_per_cm": [1863, 1964], "bonded_neighbours_Å": {"Ge3": "H113 1.95, Ge15 2.45, Ge17 2.45, Ge14 2.46", "Ge4": "Ge16 2.49, Ge13 2.50, Ge18 2.50, Ge110 2.73", "Ge110": "Ge2 2.61, Ge6 2.63, Ge4 2.73, Ge16 2.74, Sb112 2.93", "Sb112": "H114 1.70, H115 1.72, H113 1.89, Ge110 2.93", "H113": "Sb112 1.89, Ge3 1.95"}, "loewdin_charges_e": {"Ge3": -0.06, "Ge4": 0.02, "Ge110": 0.04, "Sb112": 0.38, "H113": -0.03, "mean of all atoms": 0.03}, "gap_eV": {"r²SCAN+rVV10": 0.57, "HSE06-D3(BJ)": 0.84}, "dipole_e_Å": -0.12}, {"state": "the path's end", "is": "a minimum", "energy_eV": -1.33, "lengths_Å": {"Sb112–Ge110": 2.67, "H113–Ge3": 1.54, "Sb112–H113": 5.14, "Ge110–Ge4": 2.62}, "stiff_vibrations_per_cm": [1932, 1937, 2045], "bonded_neighbours_Å": {"Ge3": "H113 1.54, Ge15 2.43, Ge14 2.43, Ge17 2.43", "Ge4": "Ge16 2.47, Ge13 2.52, Ge18 2.52, Ge110 2.62", "Ge110": "Ge2 2.60, Ge6 2.60, Ge4 2.62, Ge16 2.90, Sb112 2.67", "Sb112": "H115 1.71, H114 1.71, Ge110 2.67", "H113": "Ge3 1.54"}, "loewdin_charges_e": {"Ge3": 0.1, "Ge4": 0.0, "Ge110": 0.04, "Sb112": 0.25, "H113": -0.02, "mean of all atoms": 0.03}, "gap_eV": {"r²SCAN+rVV10": 0.53, "HSE06-D3(BJ)": 0.79}, "dipole_e_Å": -0.14}]}, "structures": {"about": "Positions in Å of the reacting groups and the atoms that hold them, with the vacuum along +z. The slab is periodic in its plane, so two bonded atoms may be printed a cell apart. The minima and saddles are r²SCAN+rVV10's.", "the path's start": "Ge2 9.29 0.11 18.02; Ge3 5.77 2.00 18.75; Ge4 12.58 2.00 18.01; Ge6 9.28 3.90 18.03; Ge13 13.76 -0.14 17.51; Ge14 6.84 0.15 17.50; Ge15 3.62 2.01 17.50; Ge16 10.37 2.01 16.85; Ge17 6.83 3.86 17.50; Ge18 13.77 4.15 17.51; Ge110 10.35 2.00 19.47; Sb112 8.25 1.64 22.17; H113 7.35 0.27 21.72; H114 6.87 2.65 22.21; H115 8.15 1.28 23.84", "the saddle": "Ge2 9.31 0.13 18.07; Ge3 5.73 2.01 18.53; Ge4 12.57 2.00 18.04; Ge6 9.30 3.87 18.07; Ge13 13.75 -0.13 17.51; Ge14 6.88 0.11 17.49; Ge15 3.52 2.01 17.47; Ge16 10.39 2.01 16.86; Ge17 6.87 3.91 17.47; Ge18 13.75 4.14 17.51; Ge110 10.33 1.99 19.60; Sb112 8.08 2.27 21.46; H113 6.63 2.08 20.26; H114 7.91 3.96 21.64; H115 7.37 1.92 22.99", "the path's end": "Ge2 9.38 0.20 18.12; Ge3 5.77 2.00 18.21; Ge4 12.48 2.00 18.10; Ge6 9.38 3.81 18.12; Ge13 13.72 -0.11 17.53; Ge14 6.96 0.02 17.47; Ge15 3.46 2.01 17.45; Ge16 10.39 2.01 16.79; Ge17 6.96 3.99 17.47; Ge18 13.72 4.12 17.53; Ge110 10.40 2.01 19.69; Sb112 10.18 2.01 22.36; H113 5.75 2.00 19.75; H114 11.18 3.39 22.45; H115 11.53 0.97 22.49"}, "notes_on_the_results": {"doubts": ["One of the potential's lowest adsorbed complexes reacted as DFT relaxed it, by this step or another, so there may be a way with no barrier, or a deeper well before the saddle."]}, "run_times": ["relaxations with the learned potential PET-MAD and D3(BJ) (111 atoms): 57 s on 8 vCPUs (AMD EPYC).", "search for the step's paths with the learned potential PET-MAD and D3(BJ) (115 atoms): 1,385 s on 16 vCPUs (AMD EPYC).", "r²SCAN+rVV10 relaxation in our DFT code, with the learned potential PET-MAD choosing the steps, 4 runs (111 to 115 atoms): 97 to 2,875 s each on 16 vCPUs (AMD EPYC, Intel Xeon).", "r²SCAN+rVV10 single point in our DFT code, with a search for lower electronic states, 8 runs (111 to 115 atoms): 331 to 1,536 s each on 16 vCPUs (AMD EPYC, AMD EPYC 9755, Intel Xeon).", "r²SCAN+rVV10 relaxation of a molecule in our DFT code, with the learned potential PET-MAD choosing the steps (4 atoms): 17 s on 8 vCPUs (AMD EPYC).", "r²SCAN+rVV10 single point of a molecule in our DFT code, with a search for lower electronic states (4 atoms): 16 s on 8 vCPUs (AMD EPYC).", "r²SCAN+rVV10 search for saddles and their ends in our DFT code, with the learned potential PET-MAD choosing the steps (115 atoms): 22,048 s on 16 vCPUs (Intel Xeon).", "rev-vdW-DF2 single point of a molecule in our DFT code, with a search for lower electronic states (4 atoms): 13 s on 8 vCPUs (AMD EPYC).", "RPBE single point of a molecule in our DFT code, with a search for lower electronic states (4 atoms): 8 s on 8 vCPUs (AMD EPYC).", "HSE06-D3(BJ) single point of a molecule in our DFT code, with a search for lower electronic states (4 atoms): 15 s on 8 vCPUs (AMD EPYC).", "rev-vdW-DF2 single point in our DFT code, with a search for lower electronic states (111 atoms): 1,041 s on 16 vCPUs (Intel Xeon).", "RPBE single point in our DFT code, with a search for lower electronic states (111 atoms): 260 s on 16 vCPUs (AMD EPYC).", "HSE06-D3(BJ) single point in our DFT code, with a search for lower electronic states (111 atoms): 1,882 s on 32 vCPUs (Intel Xeon).", "rev-vdW-DF2 single points on 3 structures in our DFT code, with a search for lower electronic states (115 atoms): 1,479 s on 16 vCPUs (AMD EPYC 9755).", "RPBE single points on 3 structures in our DFT code, with a search for lower electronic states (115 atoms): 1,628 s on 16 vCPUs (AMD EPYC 9755).", "HSE06-D3(BJ) single points on 3 structures in our DFT code, with a search for lower electronic states (115 atoms): 124 s on one H100.", "r²SCAN+rVV10 force constants by finite differences in our DFT code, 4 runs (111 to 115 atoms): 2,016 to 4,620 s each on 16 vCPUs (AMD EPYC, Intel Xeon, Intel Xeon 6975P-C).", "r²SCAN+rVV10 force constants by finite differences in our DFT code (4 atoms): 52 s on 8 vCPUs (AMD EPYC)."]}